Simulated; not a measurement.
{"formula": "Co2Ir6Ga", "space_group": "P4_2/mnm", "property": "magnetic ground state among collinear orders", "method": {"name": "r²SCAN", "program": "dft", "known_error": "On metals of V to Ni other than oxides and halides in our tests, it told rightly whether a magnet has a net moment or is an antiferromagnet in 82 of 96, made strong magnets' net moments 14% too large on average, and gave moments to 13 of 22 that have no magnetic order. Its competing phases and elements may have used any of our builds. Put on one zero, their energies agreed within 0.13 meV per atom in nine of ten, but about one magnetic run in fifty ended in another state."}, "notes": ["The moments are spins alone, and a site's is that within a sphere whose radius is about 0.4 of its atom's shortest bond.", "A label such as Ir1 counts that element's sites, in the structure's order.", "The values with spin–orbit coupling rest on a further run, with no atom moved and the spins started along c. All the others leave it out.", "The polarisation is averaged over about 0.1 eV.", "Moments that are too large can reverse the polarisation's sign, as they do in iron.", "r²SCAN puts the magnetic metals Cr, Fe and Co too low in energy beside many of their compounds, so one that has been made can seem unstable, most of all where that element is among its competing phases.", "In our tests r²SCAN made most magnetic metals' net moments too large, a few by over half. A weak moment can be several times too large, and even a large one may not be real."], "caution": "Some of these results are doubtful; see the notes after them.", "values": {"magnetic_order": "ferromagnetic", "kind_of_order_is_decided_in_this_method": false, "net_moment_μB_per_formula_unit": 4.92, "magnetisation_T": 0.47, "site_moments_μB": {"Co": 2.0, "Ir1": 0.15, "Ir2": 0.19}, "spin_polarisation_at_fermi_level_percent": 3, "with_spin_orbit": {"sizes_of_spin_moments_μB": {"Co": 1.98, "Ir": 0.17}, "net_spin_moment_μB_per_formula_unit": 4.83}, "without_it_on_the_same_k_points": {"sizes_of_spin_moments_μB": {"Co": 2.0, "Ir": 0.18}, "net_spin_moment_μB_per_formula_unit": 4.93}, "list_of_orders": [{"order": "parallel spins", "energy_meV_per_magnetic_atom": 0}, {"order": "spins opposed in all of the Co–Co pairs at 3.83 Å, all at 4.00 Å, half at 4.59 Å and none at 5.90 Å", "energy_meV_per_magnetic_atom": 6.1}, {"order": "spins opposed in all of the Co–Co pairs at 3.83 Å, none at 4.00 Å, half at 4.59 Å and all at 5.90 Å", "energy_meV_per_magnetic_atom": 11.3}, {"order": "spins opposed in all of the Co–Co pairs at 3.83 Å, none at 4.00 Å, half at 4.59 Å and half at 5.90 Å", "energy_meV_per_magnetic_atom": 12.0}]}, "structure": {"cell": {"a": 8.003, "c": 3.828}, "sites": [["Co", "4f", 0.3233, 0.3233, 0], ["Ir", "4g", 0.3373, 0.6627, 0], ["Ir", "8i", 0.0086, 0.6681, 0], ["Ga", "2a", 0, 0, 0]], "relaxed_in": "r²SCAN", "starting_structure": "a calculated one from the Alexandria database"}, "ground_state": {"method": "r²SCAN", "program": "dft", "energy_above_hull_meV_per_atom": 65}, "notes_on_the_results": {"notes": ["By their coarse meshes of k-points, the list's energies can be several meV off.", "The magnetic order is undecided, since the lowest states are too close to rank with confidence. One of them has opposed spins and no net moment, and the values are for another.", "This is the lowest state found from 12 collinear starts. The list's distances and energies, per Co, are from rougher runs with fewer k-points, on the structure relaxed from parallel spins. With the two compared states relaxed and with the full k-points, the best other state lies 3.9 meV per Co higher. The list leaves out further states, from +14.1 up."]}}